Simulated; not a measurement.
{"conductor": "Cu (fcc)", "space_group": "Fm-3m (225)", "shape": "a free-standing (110) film", "atoms_in_the_bare_cut's_repeat": "Cu6", "cover_on_the_upper_face": "F", "nominal_thickness_nm_at_r²SCAN's_lattice": 0.76, "series": ["The (110) films of Cu (fcc), with F on the upper face", "Covers on the 0.76 nm (110) film of Cu (fcc)"], "about": "The ballistic conductance counts the channels that are open along the current, with the atoms at rest. It's the most that this perfect periodic structure could pass, with ideal contacts, and isn't a resistivity: a real line conducts far less once it's longer than a mean free path, and roughness can scatter its surface's states most.", "method": "Plane-wave PAW DFT in VASP, in r²SCAN, PBEsol and RPBE, at 450 eV, with the datasets F and Cu, about 13 Å of vacuum and no dipole correction. The structure is r²SCAN's, and in PBEsol and RPBE it's scaled evenly to that method's own bulk volume, without being relaxed again. The self-consistent run, which gives the work function, has a Gaussian smearing of 0.06 eV, and k-points that span 96 Å or more. In its fixed potential we took the bands and their slopes at 126 k-points in r²SCAN. Our own script then continued each level linearly across its cell of that mesh, found the chemical potential at 300 K, and averaged the number of open channels over the electrons' energies. The bulk's values are calculated likewise, along the same direction. The nominal thickness is that of a layer that holds the conductor's atoms at the bulk's mean volume for an atom. The adsorption energy is over the bare film and half of a molecule of F2, at 0 K and with no zero-point energy, so a negative one binds. 1 fΩ m² is 10⁻¹⁵ Ω m², and one quantum is 77.5 µS.", "structure_found_by": "It's a flat cut through the crystal. It keeps r²SCAN's bulk lattice along its plane, in the shortest repeat. PBEsol relaxed all its atoms, both as cut and from a shaken start with no symmetry. The shaken one ended no lower, to within 4 meV, so r²SCAN then relaxed the other. Longer repeats and other packings weren't searched, so it needn't be the lowest form, and a real film might reconstruct or break up. One F atom in each 2 of those repeats was then set on the upper face at 6 places in turn, and the whole film was shaken and relaxed in PBEsol. Those ended up to 0.25 eV apart, and r²SCAN relaxed the lowest, in any symmetry that it nearly had and that cost it no energy. It did the same for the next that was over 0.02 eV higher, and this is the lower of the two. Other coverages, other orders and starts beneath the face weren't tried. The cover has one atom in every 2 repeats of the bare film, or 5.5 per nm². It's perfectly ordered, so it changes the bands but scatters nothing. Its atoms lie 4.4 Å apart, in rows that are 4.1 Å apart and run at 55° to [1-10] and 35° to [001]. r²SCAN's relaxation has 0.1 eV of smearing, and k-points that span 40 Å or more. With those it also tried a start with parallel moments and one with mixed signs. No moment of 0.1 μB stayed that lowers the cell by 3 meV, so the final runs start with no spin.", "tests": "Our sums gave free electrons' exact conductance within 1% in one, two and three dimensions, but they can miscount at a node or a small gap, usually upwards, unless the mesh there is very fine. Several metals' bulk conductances are within about 1% of those that a second code, our DFT code, gave by another method, and CoSi's and CuAl2's within 3%. A finer mesh moved most tested bulks' by at most about 1%. In seven films, of Cu, Ru, Mo, NiAl, MoP, CoSi and NbAs, a cutoff of 600 eV, 5 Å more vacuum, denser k-points or a finer mesh for the bands moved r²SCAN's conductance by at most 1.1%, its excess energy by 0.4% and its work function by 0.03 eV (0.7%). ", "lab_check": "The conductance hasn't been checked against measurements. The work functions missed our check, on 24 clean faces of ten elements, in films of 1.5 nm or more, against Derry, Kern and Worth's recommended values (as arXiv:1902.07811 quotes them). On average r²SCAN's were 0.28 eV (5.9%) off, PBEsol's 0.20 eV (4.2%) and RPBE's 0.41 eV (8.7%), mostly too low, where our mark was 5%. Their changes between faces were 38 to 43% off, against a mark of 35%, though about 89% had the right sign.", "results": {"r²SCAN": {"ballistic_conductance_along": {"[1-10]": {"in_quanta_of_2e2_over_h_per_nm_of_width": 8.15, "per_area_of_the_cross_section_per_fOhm_m2": 0.833, "the_bulk's_per_fOhm_m2": 1.17, "over_the_bulk's": 0.709, "over_the_bare_film's": 0.626, "quanta_with_the_chemical_potential_shifted_by_eV": {"-0.2": 7.93, "-0.1": 7.63, "+0.1": 9.03, "+0.2": 8.53}, "conductivity_over_the_bulk's_if_all_states_had_one_lifetime": 0.508}, "[001]": {"in_quanta_of_2e2_over_h_per_nm_of_width": 8.29, "per_area_of_the_cross_section_per_fOhm_m2": 0.846, "the_bulk's_per_fOhm_m2": 1.11, "over_the_bulk's": 0.765, "over_the_bare_film's": 0.806, "quanta_with_the_chemical_potential_shifted_by_eV": {"-0.2": 6.88, "-0.1": 7.47, "+0.1": 8.53, "+0.2": 7.75}, "conductivity_over_the_bulk's_if_all_states_had_one_lifetime": 0.555}}, "density_of_states_at_the_chemical_potential_per_eV_and_atom_of_the_conductor": 0.346, "the_bulk's_density_of_states": 0.282, "mean_of_the_two_faces'_work_functions_eV": 5.24, "adsorption_energy_eV_per_atom": -3.43}, "PBEsol": {"lengths_scaled_by": 0.9966, "ballistic_conductance_along": {"[1-10]": {"in_quanta_of_2e2_over_h_per_nm_of_width": 7.99, "per_area_of_the_cross_section_per_fOhm_m2": 0.819, "the_bulk's_per_fOhm_m2": 1.18, "over_the_bulk's": 0.692, "over_the_bare_film's": 0.609, "quanta_with_the_chemical_potential_shifted_by_eV": {"-0.2": 7.82, "-0.1": 7.67, "+0.1": 8.94, "+0.2": 8.09}, "conductivity_over_the_bulk's_if_all_states_had_one_lifetime": 0.487}, "[001]": {"in_quanta_of_2e2_over_h_per_nm_of_width": 8.31, "per_area_of_the_cross_section_per_fOhm_m2": 0.852, "the_bulk's_per_fOhm_m2": 1.12, "over_the_bulk's": 0.762, "over_the_bare_film's": 0.804, "quanta_with_the_chemical_potential_shifted_by_eV": {"-0.2": 6.85, "-0.1": 7.47, "+0.1": 8.48, "+0.2": 7.57}, "conductivity_over_the_bulk's_if_all_states_had_one_lifetime": 0.549}}, "density_of_states_at_the_chemical_potential_per_eV_and_atom_of_the_conductor": 0.367, "the_bulk's_density_of_states": 0.295, "mean_of_the_two_faces'_work_functions_eV": 5.29, "adsorption_energy_eV_per_atom": -3.17}, "RPBE": {"lengths_scaled_by": 1.0272, "ballistic_conductance_along": {"[1-10]": {"in_quanta_of_2e2_over_h_per_nm_of_width": 8.19, "per_area_of_the_cross_section_per_fOhm_m2": 0.814, "the_bulk's_per_fOhm_m2": 1.12, "over_the_bulk's": 0.728, "over_the_bare_film's": 0.657, "quanta_with_the_chemical_potential_shifted_by_eV": {"-0.2": 7.62, "-0.1": 7.8, "+0.1": 8.93, "+0.2": 8.21}, "conductivity_over_the_bulk's_if_all_states_had_one_lifetime": 0.549}, "[001]": {"in_quanta_of_2e2_over_h_per_nm_of_width": 8.0, "per_area_of_the_cross_section_per_fOhm_m2": 0.795, "the_bulk's_per_fOhm_m2": 1.05, "over_the_bulk's": 0.757, "over_the_bare_film's": 0.812, "quanta_with_the_chemical_potential_shifted_by_eV": {"-0.2": 6.62, "-0.1": 7.21, "+0.1": 8.15, "+0.2": 7.38}, "conductivity_over_the_bulk's_if_all_states_had_one_lifetime": 0.552}}, "density_of_states_at_the_chemical_potential_per_eV_and_atom_of_the_conductor": 0.347, "the_bulk's_density_of_states": 0.309, "mean_of_the_two_faces'_work_functions_eV": 5.1, "adsorption_energy_eV_per_atom": -2.97}}, "agreement_on_the_conductance_per_area": {"[1-10]": {"range_across_methods_as_percent_of_their_mean": 2, "it_is": "below the bulk's in every method"}, "[001]": {"range_across_methods_as_percent_of_their_mean": 7, "it_is": "below the bulk's in every method"}}, "inside_the_film": {"about": "In r²SCAN. The shares of the conductance along [1-10] weigh each state by its projections on the atoms' spheres, which favour d orbitals.", "layers": 6, "spacings_of_the_top_layers_in_the_bulk_and_here_A": [[1.264, 1.247], [1.264, 1.236], [1.264, 1.276]], "the_cover": {"atoms_per_nm2": 5.5, "height_over_the_conductor's_highest_atom_A": 1.43, "bonds_within_1.25_times_its_shortest_A": {"Cu": [1.92, 1.92]}, "percent_of_the_conductance": 2.4}, "percent_of_the_conductance_by_layer_from_the_top": [["Cu2", 17.4], ["Cu2", 15.8], ["Cu2", 16.0], ["Cu2", 16.6], ["Cu2", 16.1], ["Cu2", 15.8]]}, "structure_in_r²SCAN": {"repeat_A": [[2.5284, 3.5756, 0.0], [-2.5284, 3.5756, 0.0]], "currents'_directions": {"[1-10]": [1.0, 0.0, 0.0], "[001]": [0.0, 1.0, 0.0]}, "atoms_A": [["Cu", 1.179, 1.863, 7.571], ["Cu", -0.094, 0.08, 8.719], ["Cu", 1.179, 1.866, 10.016], ["Cu", -0.08, 0.08, 11.292], ["Cu", 1.179, 1.894, 12.528], ["Cu", -0.109, 0.08, 13.775], ["Cu", 1.179, 5.447, 7.571], ["Cu", -0.077, 3.655, 8.719], ["Cu", 1.179, 5.444, 10.016], ["Cu", -0.091, 3.655, 11.292], ["Cu", 1.179, 5.416, 12.528], ["Cu", -0.062, 3.655, 13.775], ["F", 1.179, 0.08, 15.205]]}, "run_times": ["r²SCAN relaxation of a bulk crystal, in VASP (1 atoms): 18 s on 16 vCPUs (AMD EPYC).", "r²SCAN bands of a bulk crystal, in VASP (1 atoms): 175 s on 16 vCPUs (AMD EPYC).", "PBEsol relaxation of a bulk crystal, in VASP, 2 runs (1 atoms): 5 to 10 s each on 16 vCPUs (AMD EPYC).", "PBEsol bands of a bulk crystal, in VASP (1 atoms): 83 s on 16 vCPUs (AMD EPYC).", "RPBE relaxation of a bulk crystal, in VASP, 2 runs (1 atoms): 6 to 14 s each on 16 vCPUs (AMD EPYC).", "RPBE bands of a bulk crystal, in VASP (1 atoms): 78 s on 16 vCPUs (AMD EPYC).", "PBEsol relaxation of a film, in VASP, 10 runs (6 to 13 atoms): 51 to 2,922 s each on 16 vCPUs (AMD EPYC, Intel Xeon).", "r²SCAN relaxation of a film, in VASP, 3 runs (6 to 13 atoms): 407 to 534 s each on 16 vCPUs (AMD EPYC, Intel Xeon).", "r²SCAN single point of a film, in VASP, 7 runs (6 to 13 atoms): 251 to 1,287 s each on 16 vCPUs (AMD EPYC, Intel Xeon).", "r²SCAN bands of a film, in VASP, 2 runs (6 to 13 atoms): 1,381 to 2,262 s each on 16 vCPUs (AMD EPYC).", "r²SCAN single point of a bulk crystal, in VASP (1 atoms): 209 s on 16 vCPUs (AMD EPYC).", "PBEsol bands of a film, in VASP, 2 runs (6 to 13 atoms): 800 to 949 s each on 16 vCPUs (AMD EPYC).", "PBEsol single point of a bulk crystal, in VASP (1 atoms): 167 s on 16 vCPUs (AMD EPYC).", "RPBE bands of a film, in VASP, 2 runs (6 to 13 atoms): 725 to 920 s each on 16 vCPUs (AMD EPYC).", "RPBE single point of a bulk crystal, in VASP (1 atoms): 144 s on 16 vCPUs (AMD EPYC).", "PBEsol relaxation of a film, in VASP, which ended unfinished, 2 runs (13 atoms): 2,672 to 2,948 s each on 16 vCPUs (AMD EPYC).", "r²SCAN relaxation of a molecule, in VASP, 2 runs (2 atoms): 22 to 31 s each on 16 vCPUs (AMD EPYC).", "r²SCAN single point of a molecule, in VASP (2 atoms): 42 s on 16 vCPUs (AMD EPYC).", "PBEsol single point of a film, in VASP (6 atoms): 209 s on 16 vCPUs (AMD EPYC).", "PBEsol relaxation of a molecule, in VASP, 2 runs (2 atoms): 6 to 47 s each on 16 vCPUs (AMD EPYC).", "PBEsol single point of a molecule, in VASP (2 atoms): 12 s on 16 vCPUs (AMD EPYC).", "RPBE single point of a film, in VASP (6 atoms): 251 s on 16 vCPUs (AMD EPYC).", "RPBE relaxation of a molecule, in VASP, 2 runs (2 atoms): 8 to 17 s each on 16 vCPUs (AMD EPYC).", "RPBE single point of a molecule, in VASP (2 atoms): 12 s on 16 vCPUs (AMD EPYC)."]}